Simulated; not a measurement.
{"formula": "Cu2HgSiSe3S", "space_group": "Cm", "property": "relaxed structure and formation energy", "method": {"name": "r²SCAN", "program": "dft", "known_error": "On compounds other than oxides and halides in our tests, it missed measured formation enthalpies by 0.06 eV per atom and volumes by 1.6% on average. Its competing phases and elements may have used any of our builds. Put on one zero, their energies agreed within 0.13 meV per atom in nine of ten, but about one magnetic run in fifty ended in another state."}, "notes": ["A learned potential took the relaxation's first steps, and DFT finished it. No distortion of lower symmetry was looked for, except any that an order of spins or orbitals brings, so the crystal may be unstable against one.", "The values with spin–orbit coupling rest on a further run, with no atom moved. All the others leave it out.", "The hull is built from a list of measured and predicted phases of these elements, in the same method. Most of those were relaxed by a learned potential and then loosely by DFT, which in a few left the potential's cell as it was.", "In our tests the cohesive energies of 22 transition metals missed by 0.4 eV per atom on average, and a compound carries its elements' errors in proportion.", "A label such as Se1 counts that element's sites, in the structure's order.", "The formation energy is relative to fcc Cu, solid Hg, diamond Si, trigonal Se and orthorhombic S₈.", "Our list of phases has no other structure of this formula, so none was compared.", "r²SCAN puts Cu's and Ag's filled d levels too high, so such a compound's gap is typically 0.6 to 1.1 eV too narrow, and can close."], "caution": "Some of these results are doubtful; see the notes after them.", "structure": {"cell": {"a": 8.026, "b": 8.051, "c": 6.669, "beta": 126.51}, "sites": [["Cu", "4b", 0, 0.2351, 0], ["Hg", "2a", 0.501, 0, 0.4883], ["Si", "2a", 1.0006, 0, 0.4774], ["Se", "2a", 0.6435, 0, 0.2122], ["Se", "4b", 0.1289, 0.2204, 0.7511], ["S", "2a", 0.0912, 0, 0.2314]], "relaxed_in": "r²SCAN", "before_relaxation": {"source": "a calculated one from the Open Quantum Materials Database", "space_group": "Cm", "cell": {"a": 8.096, "b": 8.115, "c": 6.713, "beta": 126.37}, "sites": [["Cu", "4b", 0, 0.237, 0], ["Hg", "2a", 0.4916, 0, 0.4872], ["Si", "2a", 0.9985, 0, 0.4777], ["Se", "2a", 0.6415, 0, 0.2149], ["Se", "4b", 0.1299, 0.2204, 0.7527], ["S", "2a", 0.0852, 0, 0.2272]]}}, "values": {"formation_energy_eV_per_atom": -0.387, "energy_above_hull_meV_per_atom": 11, "cohesive_energy_eV_per_atom": 3.32, "band_gap_eV": 0.37, "gap_is_direct": true, "least_direct_gap_eV": 0.37, "density_g_per_cm3": 5.99, "volume_Å3_per_atom": 21.65, "magnetic_order": "none", "formation_energy_with_spin_orbit_eV_per_atom": -0.388, "band_gap_with_spin_orbit_eV": 0.35, "least_direct_gap_with_spin_orbit_eV": 0.35, "dimensions_of_bonding": 3, "is_polar": true, "nearest_neighbours_Å": {"Si–S": 2.15, "Cu–S": 2.27, "Si–Se": 2.3, "Hg–S": 2.65}, "neighbours": {"Cu": "1 S at 2.27 Å and 3 Se (1 at 2.42, 1 at 2.43 and 1 at 2.44 Å) [CuSSe₃ tetrahedron, angles 101 to 119°]", "Hg": "1 S at 2.65 Å and 3 Se (2 at 2.66 and 1 at 2.68 Å) [HgSSe₃ tetrahedron, angles 106 to 116°]", "Si": "1 S at 2.15 Å and 3 Se at 2.30 Å [SiSSe₃ tetrahedron, angles 101 to 114°]", "Se1": "1 Si at 2.30 Å, 2 Cu at 2.44 Å and 1 Hg at 2.68 Å", "Se2": "1 Si at 2.30 Å, 2 Cu at 2.42 and 2.43 Å and 1 Hg at 2.66 Å", "S": "1 Si at 2.15 Å, 2 Cu at 2.27 Å and 1 Hg at 2.65 Å"}, "shortest_distances_of_other_pairs_Å": {"Cu–Si": 3.7, "Cu–Cu": 3.79, "Cu–Hg": 3.84, "Hg–Si": 3.97}, "lowest_mixture_of_other_formulas": [{"formula": "Cu2HgSiSe4", "space_group": "Pmn2_1", "share_of_atoms": 0.643, "formation_energy_eV_per_atom": -0.353, "structure_is_from": "the Materials Project"}, {"formula": "Cu5Si2S7", "space_group": "C2", "share_of_atoms": 0.25, "formation_energy_eV_per_atom": -0.55, "structure_is_by_analogy": true}, {"formula": "Hg2SiSe4", "space_group": "I-4", "share_of_atoms": 0.062, "formation_energy_eV_per_atom": -0.377, "structure_is_by_analogy": true}, {"formula": "HgSe", "space_group": "P3_221", "share_of_atoms": 0.036, "formation_energy_eV_per_atom": -0.261, "structure_is_from": "the Materials Project"}, {"formula": "Hg", "share_of_atoms": 0.009}], "energy_above_that_mixture_meV_per_atom": 11}, "notes_on_the_results": {"notes": ["With a gap as narrow as this crystal's, r²SCAN can put the wrong valley lowest, as it does in Ge.", "Through its 3 Se and 1 S, Cu shares corners with 4 Cu (Cu–S/Se–Cu 112 to 122°), 4 Hg and 4 Si. Through its 3 Se and 1 S, Hg shares corners with 8 Cu and 4 Si. Through its 3 Se and 1 S, Si shares corners with 8 Cu and 4 Hg.", "The Cu₅Si₂S₇ in the mixture lies 8 meV per atom below a measured form, which is in space group Cc (COD 2107232).", "The HgSe in the mixture lies 5 meV per atom below its usual form, which is in space group F-43m (COD 9000047).", "No moments survive from a start with parallel spins.", "The band gap is direct, at Γ.", "Spin–orbit coupling changes the gap by at most a third, and on average narrows the direct gaps by under a third of the least one, so the bands are taken not to be inverted by it."]}, "run_times": {"relaxation_and_ground_state": ["The learned potential PET-MAD, first guess at the structure, which DFT may not use (8 atoms): 12 s on 4 vCPUs (AMD EPYC).", "r²SCAN single point, 6 runs (8 atoms): from 7 s (75 k-points) to 32 s (245 k-points) on 4 vCPUs, summing to 92 s.", "r²SCAN relaxation (8 atoms, 5×5×5 k-mesh, 4 steps): 51 s on 4 vCPUs (Intel Xeon Platinum 8259CL).", "r²SCAN single point with band energies (8 atoms, 128 k-points, bands at 227 k-points): 17 s on 16 vCPUs (AMD EPYC).", "r²SCAN single point with band energies (8 atoms, 128 k-points, bands at 5 k-points): 11 s on 4 vCPUs (AMD EPYC).", "r²SCAN+SOC single point with band energies, 2 runs (8 atoms, 75 k-points): 11 s (bands at 10 k-points) and 17 s (with a search for the band edges over many further k-points) on 16 vCPUs (AMD EPYC).", "Together these used 23 vCPU-minutes."]}}